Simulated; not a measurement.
{"material": "amorphous Sb₅₇S₄₃", "family": "infrared chalcogenide glasses", "design": {"base": "Sb", "second": "S", "second_percent": 43, "third": null, "third_percent": 0, "fourth": null, "fourth_percent": 0}, "nominal_atomic_percent": {"S": 43.0, "Sb": 57.0}, "method": "One cell of this glass, which learned potentials quenched from the melt and DFT then relaxed. One cell's values scatter about the glass's. The melts were cooled under a load, which was chosen to bring six trial glasses near their measured densities. So fast a quench leaves more disorder than a real glass has, and the composition may really crystallise or unmix. The cells were relaxed in r²SCAN+rVV10 at one k-point, without spin, first by VASP and then more tightly by our DFT code, which moved this cell's atoms by up to 0.07 Å. The density, the neighbours, the spectrum and HSE06's levels are our DFT code's, of the cells as it left them. The moduli, the formation energy and any dielectric constant are VASP's, of the cells as VASP had left them. A cell counts as relaxed if no force is over 0.15 eV/Å. A learned potential proposes how the ions follow a strain or a field, and directions in which it slides are pinned. That can leave one cell's modulus a fifth too high. The moduli are Voigt's averages, an upper bound. Neighbours are counted within 0.4 Å of the sum of their covalent radii but not across four-membered rings, and their means are over the atoms. The mean bond length averages each kind of bond's median. The formation energy is from the elements' crystals and molecules, whose runs had their own cutoff and k-meshes, with no correction. The electrons' responses are plain r²SCAN's. The spectrum is our DFT code's, of independent electrons on a 2×2×2 mesh, with the empty bands raised by HSE06's shift. Tauc's line is fitted where α is 100,000 to 400,000 per cm. The index is at 1550 nm, from that spectrum alone. The index leaves out the defects' absorption, below the Tauc gap or under 0.25 eV in r²SCAN. From that cut up to the foot of the range of Tauc's fit, or to 0.2 eV above the cut if that is higher, ε₂ is capped by a curve of Tauc's form, (1 − cut/E)², which is scaled to meet the spectrum there, so that ε₂ falls to zero with no step. That shape is a choice. The cut, and the share of ε₂ that the cap keeps, are the whole glass's. A nearly gapless cell's index can be a fifth from the others'. In plain r²SCAN this cell's gap is 0.29 eV at Γ, but 0.03 eV on the spectrum's mesh, so a gap at Γ overstates its band gap.", "check_against_measurements": {"summary": "Against measurements on chalcogenide films and glasses, this method's mean error, and its root-mean-square error in a change, were: density 3% low and 4% (32 cases, and 1 with no value); Young's modulus 14% low and 20% (32 cases); index 7% high and 11% (18 cases); dielectric constant κ 4% high and 24% (8 cases, and 2 with no value); Tauc gap 22% low and 29% (27 cases). Over amorphous materials of all sorts, they were 1% high and 2% for 50 bond lengths, and 1% high and 13% for 53 coordination numbers. Between like materials the Tauc gap did no better than predicting no change. There were too few cases to judge dielectric constant κ. No formation energy or thermal conductivity was compared. The check didn't have the cap on the spectrum, or our DFT code's relaxation, spectra and levels, so the errors with those are untested.", "properties": {"density": {"bar": "met", "least_change_taken_as_resolved": "10%"}, "Young's modulus": {"bar": "missed, with an error in a change of 20%, against a bar of 13% and 44% for predicting no change", "least_change_taken_as_resolved": "22%"}, "refractive index": {"bar": "missed, with an error in a change of 11%, against a bar of 3.5% and 22% for predicting no change", "least_change_taken_as_resolved": "13%"}, "mean bond length": {"bar": "missed, with an error in a change of 2.7% among films, against a bar of 2% and 22% for predicting no change", "least_change_taken_as_resolved": "4%"}, "mean coordination number": {"bar": "missed, with an error in a change of 13% (15% among films), against a bar of 10% and 69% for predicting no change", "least_change_taken_as_resolved": "17%"}}, "failed": {"Tauc gap, between like materials": "an error in a change of 29%, against a bar of 9% and 24% for predicting no change"}}, "atoms_in_the_cell": {"S": 42, "Sb": 56}, "density_g_per_cm3": 4.772, "youngs_modulus_gpa": null, "mean_coordination": 2.653, "mean_bond_length_angstrom": 2.638, "formation_energy_ev_per_atom": -0.082, "refractive_index": 3.85, "tauc_gap_ev": 0.675, "bulk_modulus_gpa": null, "shear_modulus_gpa": null, "hse06_gap_between_levels_at_gamma_ev": 0.395, "failures": ["It gave no response to a field. As VASP had left it, its gap in r²SCAN is under 0.25 eV, which is too narrow for a finite field."], "structure_from_the_learned_potential": {"cubic_cell_side_angstrom": 14.113, "positions_angstrom": {"S": [[9.435, 10.297, 3.666], [8.639, 6.542, 8.539], [3.138, 7.542, 8.736], [10.597, 6.233, 12.993], [7.162, 5.289, 13.373], [2.548, 7.573, 4.844], [8.545, 12.413, 10.024], [6.17, 1.138, 7.708], [5.71, 4.849, 9.261], [7.541, 1.804, 10.902], [0.287, 1.651, 3.312], [2.351, 6.929, 12.354], [14.046, 12.718, 5.795], [4.614, 9.985, 6.372], [4.391, 12.184, 3.382], [6.73, 10.329, 0.978], [0.891, 12.229, 2.222], [11.773, 4.941, 2.184], [10.955, 3.921, 9.594], [3.528, 0.903, 1.702], [0.144, 4.891, 8.754], [14.078, 4.384, 12.633], [5.903, 9.969, 9.788], [7.895, 13.069, 2.803], [8.013, 10.149, 7.153], [11.114, 1.432, 2.533], [12.468, 3.413, 5.736], [9.139, 4.528, 4.445], [6.855, 7.619, 4.908], [3.795, 11.711, 13.597], [2.44, 4.184, 3.413], [1.898, 1.965, 10.222], [4.918, 3.65, 5.712], [13.279, 1.374, 8.134], [12.468, 10.275, 0.411], [9.042, 7.375, 2.041], [4.904, 2.365, 12.962], [11.87, 7.48, 9.799], [4.695, 13.499, 10.304], [5.799, 3.908, 2.188], [9.272, 13.32, 6.503], [5.17, 7.231, 1.503]], "Sb": [[5.404, 9.515, 4.039], [10.916, 5.971, 8.124], [5.151, 8.894, 13.798], [9.696, 12.969, 13.46], [1.953, 4.106, 7.201], [8.606, 1.335, 0.674], [6.149, 8.532, 7.666], [1.421, 4.374, 0.778], [1.67, 10.091, 3.496], [9.253, 4.946, 1.946], [11.409, 9.941, 7.044], [7.438, 11.459, 4.786], [0.189, 9.76, 10.85], [12.26, 1.169, 4.645], [11.601, 10.992, 11.44], [9.167, 1.468, 5.393], [9.381, 4.617, 11.484], [8.154, 2.59, 7.84], [0.612, 10.785, 13.606], [13.623, 14.028, 13.656], [5.184, 13.516, 5.468], [13.151, 9.098, 4.014], [3.258, 5.214, 9.538], [1.559, 1.133, 7.951], [11.962, 11.626, 4.772], [2.654, 1.521, 13.601], [11.531, 5.322, 4.601], [9.26, 7.989, 4.416], [11.832, 12.561, 1.3], [5.227, 1.834, 9.933], [1.503, 11.109, 6.785], [2.159, 8.804, 0.954], [4.634, 5.308, 3.91], [13.175, 2.393, 1.179], [13.978, 8.728, 6.79], [11.41, 0.534, 11.839], [9.96, 9.016, 10.131], [2.118, 13.904, 3.458], [6.875, 7.264, 11.936], [13.926, 6.828, 12.649], [3.051, 8.766, 10.907], [6.728, 4.988, 6.996], [9.357, 8.361, 12.896], [6.819, 1.003, 3.725], [6.688, 11.883, 8.476], [0.754, 12.194, 9.397], [5.607, 12.547, 1.105], [2.831, 13.207, 11.931], [0.115, 6.868, 1.443], [13.556, 2.934, 10.126], [9.923, 14.033, 8.797], [6.678, 0.554, 12.851], [1.052, 5.743, 4.779], [4.888, 5.1, 0.26], [10.613, 2.82, 13.35], [12.078, 12.035, 8.848]]}}, "structure_relaxed_by_dft": {"cubic_cell_side_angstrom": 14.163, "positions_angstrom": {"S": [[9.54, 10.397, 3.62], [8.747, 6.707, 8.422], [3.248, 7.717, 8.773], [10.582, 6.122, 12.857], [7.187, 5.245, 13.378], [2.627, 7.592, 5.02], [8.762, 12.44, 10.088], [5.997, 1.304, 7.677], [5.755, 4.87, 9.23], [7.425, 1.711, 10.878], [0.296, 1.627, 3.103], [2.57, 6.999, 12.368], [0.057, 12.786, 5.921], [4.682, 10.091, 6.303], [4.42, 12.265, 3.496], [6.665, 10.358, 1.072], [0.874, 12.218, 2.391], [11.781, 5.043, 2.105], [10.895, 3.926, 9.459], [3.573, 0.704, 1.686], [0.138, 4.93, 8.814], [0.223, 4.301, 12.679], [5.928, 10.157, 9.739], [7.853, 13.255, 2.824], [8.073, 10.251, 7.115], [11.115, 1.519, 2.508], [12.598, 3.39, 5.618], [9.216, 4.607, 4.43], [6.966, 7.73, 4.887], [3.769, 11.737, 13.631], [2.34, 4.27, 3.548], [1.729, 1.884, 10.448], [4.816, 3.778, 5.772], [13.322, 1.376, 8.16], [12.443, 10.354, 0.615], [9.056, 7.44, 1.945], [4.868, 2.387, 12.985], [11.945, 7.512, 9.794], [4.507, 13.586, 10.333], [5.598, 3.855, 2.158], [9.266, 13.365, 6.637], [5.196, 7.223, 1.435]], "Sb": [[5.493, 9.585, 3.967], [10.991, 6.006, 8.078], [5.256, 8.891, 13.784], [9.594, 13.002, 13.697], [1.978, 4.068, 7.314], [8.527, 1.373, 0.568], [6.156, 8.682, 7.688], [1.511, 4.371, 0.905], [1.699, 10.019, 3.569], [9.279, 4.991, 1.925], [11.543, 10.061, 7.119], [7.58, 11.505, 4.723], [0.098, 9.676, 11.103], [12.396, 1.165, 4.508], [11.628, 10.954, 11.433], [9.192, 1.417, 5.477], [9.274, 4.57, 11.34], [8.084, 2.628, 7.824], [0.498, 10.792, 13.799], [13.595, 14.114, 13.699], [5.288, 13.443, 5.673], [13.245, 9.071, 4.141], [3.333, 5.344, 9.501], [1.456, 0.633, 8.342], [12.188, 11.659, 4.83], [2.66, 1.568, 13.743], [11.621, 5.331, 4.553], [9.333, 8.042, 4.303], [11.849, 12.713, 1.376], [5.101, 1.868, 9.955], [1.647, 11.09, 6.74], [2.17, 8.847, 0.962], [4.561, 5.372, 3.88], [13.103, 2.544, 1.028], [14.078, 8.784, 6.936], [11.299, 0.343, 11.97], [9.995, 8.981, 10.092], [2.086, 13.963, 3.53], [6.918, 7.234, 11.961], [0.038, 6.733, 12.594], [3.174, 8.917, 10.96], [6.701, 5.027, 6.931], [9.43, 8.296, 12.864], [6.78, 1.015, 3.942], [6.934, 12.059, 8.435], [0.952, 12.027, 9.441], [5.507, 12.599, 1.124], [2.741, 13.299, 12.065], [0.122, 6.932, 1.298], [13.573, 2.976, 10.14], [10.159, 14.123, 8.933], [6.564, 0.521, 12.853], [1.076, 5.796, 5.116], [4.858, 5.106, 0.185], [10.489, 2.788, 13.229], [12.277, 12.102, 8.933]]}}, "structure_as_vasp_had_left_it": {"cubic_cell_side_angstrom": 14.156, "positions_angstrom": {"S": [[9.527, 10.412, 3.611], [8.742, 6.708, 8.439], [3.248, 7.701, 8.769], [10.563, 6.133, 12.855], [7.181, 5.249, 13.36], [2.61, 7.598, 4.999], [8.772, 12.432, 10.086], [6.003, 1.311, 7.675], [5.747, 4.854, 9.248], [7.44, 1.701, 10.879], [0.292, 1.645, 3.154], [2.568, 6.981, 12.361], [0.07, 12.773, 5.893], [4.675, 10.086, 6.317], [4.405, 12.27, 3.507], [6.645, 10.36, 1.089], [0.879, 12.211, 2.368], [11.765, 4.993, 2.112], [10.903, 3.926, 9.463], [3.561, 0.712, 1.688], [0.147, 4.918, 8.8], [0.213, 4.283, 12.663], [5.942, 10.137, 9.744], [7.827, 13.261, 2.815], [8.07, 10.25, 7.106], [11.104, 1.456, 2.531], [12.547, 3.396, 5.645], [9.175, 4.606, 4.42], [6.962, 7.735, 4.875], [3.744, 11.732, 13.635], [2.355, 4.277, 3.53], [1.755, 1.877, 10.424], [4.822, 3.784, 5.772], [13.347, 1.364, 8.123], [12.427, 10.325, 0.606], [9.083, 7.455, 1.941], [4.87, 2.394, 12.979], [11.943, 7.511, 9.793], [4.526, 13.566, 10.327], [5.616, 3.862, 2.166], [9.25, 13.367, 6.64], [5.216, 7.221, 1.439]], "Sb": [[5.481, 9.597, 3.969], [10.989, 6.003, 8.075], [5.241, 8.896, 13.782], [9.588, 13.008, 13.691], [1.985, 4.055, 7.29], [8.542, 1.395, 0.589], [6.164, 8.666, 7.681], [1.495, 4.354, 0.874], [1.692, 9.998, 3.559], [9.259, 4.997, 1.911], [11.531, 10.059, 7.113], [7.57, 11.523, 4.733], [0.106, 9.668, 11.081], [12.372, 1.155, 4.554], [11.634, 10.967, 11.416], [9.181, 1.426, 5.468], [9.263, 4.566, 11.339], [8.094, 2.638, 7.833], [0.492, 10.778, 13.79], [13.613, 14.08, 13.712], [5.269, 13.458, 5.688], [13.217, 9.059, 4.123], [3.316, 5.323, 9.504], [1.496, 0.626, 8.308], [12.171, 11.661, 4.813], [2.653, 1.57, 13.727], [11.583, 5.33, 4.554], [9.337, 8.058, 4.305], [11.84, 12.684, 1.392], [5.109, 1.864, 9.962], [1.661, 11.069, 6.706], [2.162, 8.818, 0.95], [4.571, 5.386, 3.882], [13.111, 2.508, 1.078], [14.066, 8.768, 6.924], [11.317, 0.35, 11.967], [9.993, 8.989, 10.071], [2.082, 13.945, 3.543], [6.9, 7.24, 11.94], [0.029, 6.72, 12.563], [3.175, 8.905, 10.954], [6.699, 5.042, 6.949], [9.415, 8.313, 12.851], [6.755, 1.033, 3.936], [6.927, 12.053, 8.442], [0.979, 12.017, 9.417], [5.487, 12.608, 1.128], [2.739, 13.292, 12.043], [0.086, 6.92, 1.283], [13.579, 2.951, 10.116], [10.152, 14.133, 8.931], [6.573, 0.527, 12.868], [1.066, 5.786, 5.091], [4.857, 5.103, 0.187], [10.515, 2.806, 13.234], [12.289, 12.118, 8.91]]}}, "notes_on_the_results": {"why_null": "Values of youngs_modulus_gpa, bulk_modulus_gpa and shear_modulus_gpa that aren't known to be sound are left out."}, "run_times": ["melt and quench on a learned NEP in LAMMPS, and an anneal on PET-MAD-S 1.6, 6 runs (98 to 102 atoms): 1,175 to 1,272 s each on 4 vCPUs (AMD EPYC).", "r²SCAN+rVV10 relaxation in our DFT code, 6 runs (98 to 102 atoms): 46 to 95 s each on 8 vCPUs (AMD EPYC).", "r²SCAN optical spectrum and HSE06 levels in our DFT code, 6 runs (98 to 102 atoms): 80 to 160 s each on 16 vCPUs (AMD EPYC)."]}